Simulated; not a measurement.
{"formula": "Co", "space_group": "Im-3m", "property": "orbital make-up of the electronic states", "method": {"name": "r²SCAN, with Löwdin's projections of the states", "program": "our DFT code", "known_error": "In our tests on 61 crystals, our DFT code and VASP agreed within 0.05 eV on a centre and 1 point on a share nine times in ten, but another choice of orbitals often changes a share by 10 to 60% of itself, and typically moves a centre by 0.1 eV, or by 0.3 for an early metal's d and 0.7 for a metal's p."}, "notes": ["Our DFT code projects the states on free atoms' orbitals, made orthogonal by Löwdin's method, and our own script averages over energy, so counts and shares are approximate.", "A shell's centre is the mean energy of the middle 80% of its filled states, over all its element's atoms, and its marks are the means around their 10% and 90% points. Its count includes its share of the bonds, so a formally empty shell has one too.", "Energies are from the Fermi level, and states are counted down to −12 eV. A shell may have gaps between its marks, so its centre is a mean and needn't be a level. Weight in a distant band can pull a mark far out, and the centre too.", "Densities of states are of both spins, and are converged to about 5%, except beside narrow peaks and in dips. Those at the Fermi level are averaged over about 0.1 eV, so beside a steep edge they take in its tail.", "The rest of the states lies in shells that aren't named, such as most elements' outer s, or in no orbital, as between the atoms. Most metals' empty p shells aren't projected on, so their neighbours' counts and shares take in part of that weight.", "The remaining notes are on the crystal's structure and ground state.", "r²SCAN can give a metal moments that are too large, or that the real one lacks, and can choose the wrong order."], "values": {"filled_shells": {"Co 3d": {"electrons_per_atom": 7.7, "centre_eV": -3.3, "lower_mark_eV": -5.4, "upper_mark_eV": -1.4}}, "states_at_the_fermi_level_per_eV_per_atom": 0.93, "mean_states_per_eV_per_atom_in_ranges_from_the_fermi_level": {"−1.5 to 0 eV": 0.55, "−0.3 to 0 eV": 0.85, "0 to 0.3 eV": 1.03, "0 to 1.5 eV": 1.32}, "shares_at_the_fermi_level_percent": {"Co 3d": 90, "the rest": 10}, "states_at_the_fermi_level_per_eV_per_atom_of_its_element": {"Co 3d": 0.83}}, "structure": {"cell": {"a": 2.799}, "sites": [["Co", "2a", 0, 0, 0]], "relaxed_in": "r²SCAN", "starting_structure": "a calculated one from the Open Quantum Materials Database"}, "ground_state": {"method": "r²SCAN", "program": "our DFT code", "energy_above_hull_meV_per_atom": 0, "magnetic_order": "ferromagnetic"}, "notes_on_the_results": {"notes": ["Within 1.5 eV of the Fermi level the density of states, per eV and atom and averaged over about 0.1 eV, is highest (1.90) at +0.55 eV. It stays above half of that from +0.03 to +1.23 eV. Within 1.5 eV of the Fermi level it is lowest (0.35) at −1.25 eV.", "The remaining notes are on the crystal's structure and ground state.", "The crystal's relaxation began in space group I4/mmm with 1 atom in the primitive cell, and ended within 0.03 Å of the higher symmetry of space group Im-3m."]}, "run_times": {"this_property": ["Our DFT code, r²SCAN single point with density of states (1 atom, 18×18×18 k-mesh, 33×33×33 k-mesh for the density of states, spin-polarised): 12 s on 4 vCPUs (Intel Xeon)."]}}